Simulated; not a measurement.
{"formula": "Ba2Sb2O5", "space_group": "Pnma", "property": "refractive index and optical absorption", "method": {"name": "r²SCAN by independent particles, moved to HSE06's gap, without excitons, local fields, phonons or spin–orbit coupling", "program": "dft", "known_error": "In our tests on 54 crystals with direct gaps over 1.2 eV, it missed the refractive index measured below the gap by 3% on average, while Abbe numbers were about a quarter too high, and absorption near the edge was often only half the measured."}, "notes": ["Local fields, which are strong in a molecule or a molecular ion, would lower the index most along its bonds, and can halve the birefringence. If p, d or f levels of Sb form a band edge, spin–orbit coupling mixes them, which can brighten a weak or forbidden transition, though not one that parity forbids, and can shrink the spread between polarisations.", "The onsets share the error of HSE06's gap. In our tests on 31 oxides and halides of Zn, Cd, Ga, In, Ge, Sn or Sb, HSE06's gap was nearly always narrower than the measured one, by 0.55 eV on average.", "The remaining notes are on the crystal's structure and ground state.", "The gap in r²SCAN is typically 20 to 30% too narrow, by our tests."], "caution": "The crystal's structure or ground state is in some doubt; see the notes after the results.", "structure": {"cell": {"a": 14.55, "b": 6.387, "c": 8.101}, "sites": [["Ba", "4c", 0.0699, 0.25, 0.1248], ["Ba", "4c", 0.0748, 0.25, 0.6256], ["Sb", "4c", 0.3183, 0.25, 0.386], ["Sb", "4c", 0.3218, 0.25, 0.8672], ["O", "4c", 0.2843, 0.25, 0.6274], ["O", "8d", 0.0891, 0.5264, 0.3703], ["O", "8d", 0.0926, 0.5265, 0.8796]], "relaxed_in": "r²SCAN", "starting_structure": "a calculated one from the Materials Project"}, "values": {"refractive_index_at_long_wavelengths": 1.96, "electronic_permittivity": 3.85, "refractive_index_at_589_nm": 2.03, "refractive_index_at_589_nm_by_polarisation": {"along a": 1.96, "along b": 2.06, "along c": 2.09}, "birefringence_at_long_wavelengths": 0.081, "birefringence_at_589_nm": 0.128, "abbe_number": 17, "onset_of_direct_absorption_at_1_per_μm_eV": 3.56, "onset_above_band_gap_eV": 0.18, "onset_of_direct_absorption_at_10_per_μm_eV": 3.63, "direct_absorption_at_589_nm_per_μm": 0, "efficiency_of_an_ideal_solar_cell_0.5_μm_thick_by_direct_absorption_percent": 1.1}, "ground_state": {"method": "r²SCAN", "program": "dft", "energy_above_hull_meV_per_atom": 0, "magnetic_order": "none"}, "notes_on_the_results": {"notes": ["Every transition is moved up by 0.57 eV, which makes the least direct gap 3.39 eV, as in HSE06. That is also its band gap, to within 0.02 eV.", "The transition across r²SCAN's least direct gap, at Γ, is weak: its Kane energy 2|p|²/m is 0.02 eV, as a mean over polarisations (0.05 along a, 0.00 along b and 0.00 along c). That is summed over the 2 transitions within about 0.03 eV of the lowest. The first transition at that point whose mean Kane energy is 1 eV or more lies 0.20 eV higher.", "Some polarisation reaches 1 per μm at 3.55 eV, and at 4.19 eV all of them do, a spread of 0.64 eV. By axis, it is first reached at 4.19 eV along a, 4.04 eV along b and 3.55 eV along c.", "Up to 10 eV, the mean ε₂, smoothed by 0.1 eV, has peaks of 2.2 at 4.0 eV, 3.5 at 6.3 eV, 4.5 at 7.4 eV and 3.9 at 8.3 eV.", "The remaining notes are on the crystal's structure and ground state.", "Learned potentials relaxed some other structures of this formula and put them higher, and DFT didn't calculate them, so one may still be lower."]}, "run_times": {"this_property": ["HSE06 single point with band energies (36 atoms, 18 k-points, bands at 6 k-points): 48 s on 32 vCPUs (AMD EPYC).", "r²SCAN single point with independent-particle optics (36 atoms, 24 k-points, 12-point k-mesh for the optics, 343 bands, k·p interpolation between the k-points): 3.1 min on 4 vCPUs (AMD EPYC).", "r²SCAN single point with independent-particle optics (36 atoms, 24 k-points, 1 k-point for the optics, 106 empty bands): 70 s on 4 vCPUs (AMD EPYC).", "Together these used 43 vCPU-minutes."]}}